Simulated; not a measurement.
{"formula": "ZnFe2O4", "space_group": "Fd-3m", "property": "the elastic constants, and the bulk, shear and Young's moduli", "method": {"name": "small strains, starting from the crystal as relaxed in r²SCAN+U (U = 2.5 eV on Fe)", "program": "our DFT code", "run_in": "r²SCAN+U", "as_run": ["Our DFT code strained the relaxed crystal, in r²SCAN+U."], "in_general": "The cell is strained slightly along each independent direction, its atoms are relaxed, and the elastic constants are read from the stresses, in the ground state's own method and magnetic order. The moduli are Hill's means for a dense polycrystal at 0 K. They say how a perfect crystal gives at first, and nothing of when it yields or breaks. Our DFT code, VASP or ABINIT gives the forces and stresses, and our own scripts fit the constants to them. Outside our DFT code they also relax the atoms, and they correct VASP's stress for its cutoff."}, "notes": ["Our DFT code strained the relaxed crystal, in r²SCAN+U."], "values": {"bulk_modulus_in_GPa": 184, "shear_modulus_in_GPa": 75, "Young's_modulus_in_GPa": 199}, "structure": {"origin_choice": 2, "cell": {"a": 8.449}, "sites": [["Zn", "8a", 0.125, 0.125, 0.125], ["Fe", "16d", 0.5, 0.5, 0.5], ["O", "32e", 0.26, 0.26, 0.26]], "relaxed_in": "r²SCAN+U (U = 2.5 eV on Fe)", "starting_structure": "a measured one from the Crystallography Open Database"}, "notes_on_the_results": {"notes": ["Elastic constants in GPa (atoms relaxed under strains of about 1%, averaged over magnetic domains): C₁₁ = 255, C₁₂ = 149, C₄₄ = 94.9.", "A polycrystal, by Hill's mean: bulk modulus 184 GPa, shear modulus 75.2 GPa, Young's modulus 199 GPa, Poisson's ratio 0.32."]}, "run_times": {"this_calculation": ["Our DFT code, r²SCAN+U relaxation in a fixed cell for the elastic constants, 5 runs (28 atoms, 64 k-points, spin-polarised): from 44 s (1 step) to 5.0 min (5 steps) on 16 vCPUs, summing to 14 min."]}}